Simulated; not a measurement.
{"formula": "V2IBr5", "space_group": "P1", "property": "Bader charges", "method": {"name": "r²SCAN+U+rVV10 (U = 1 eV on V), with Bader's analysis of the density", "program": "our DFT code", "known_error": "In our tests on over 100 crystals, our DFT code's and VASP's mean charges of an element differed by 0.01 e in the median, and by about 0.3 e at most, in perchlorates, where our DFT code's match a calculation with all the electrons."}, "notes": ["A Bader charge is not an oxidation state: in a salt it's usually smaller, and in an alloy it also counts how the atoms share the space.", "Our own script averages the atoms' charges, and gives any maximum of the density on a bond between two like atoms of a non-metal or metalloid to those atoms.", "The values leave out spin–orbit coupling.", "The remaining notes are on the crystal's structure and ground state.", "In our tests on five chlorides and bromides, the gap in r²SCAN with a U was up to 1.5 eV too narrow.", "r²SCAN+U+rVV10 can choose the wrong magnetic order, or give one to a crystal that really has none.", "With a U, an order of the d orbitals can distort a crystal far more than it really does."], "values": {"mean_charges_e": {"V": 1.58, "I": -0.42, "Br": -0.55}, "mean_basin_volumes_Å3": {"V": 10.3, "I": 42.7, "Br": 35.0}}, "structure": {"cell": {"a": 6.264, "b": 6.576, "c": 6.584, "alpha": 118.43, "beta": 90.86, "gamma": 90.09}, "sites": [["V", "1a", 0, 0, 0], ["V", "1a", 0.4955, 0.9993, 0.0002], ["I", "1a", 0.7441, 0.3336, 0.333], ["Br", "1a", 0.243, 0.9877, 0.3003], ["Br", "1a", 0.2477, 0.2998, 0.9892], ["Br", "1a", 0.2516, 0.6976, 0.698], ["Br", "1a", 0.747, 0.7007, 0.0082], ["Br", "1a", 0.7521, 0.0084, 0.701]], "relaxed_in": "r²SCAN+U+rVV10 (U = 1 eV on V)", "starting_structure": "a calculated one from the Open Quantum Materials Database"}, "ground_state": {"method": "r²SCAN+U+rVV10", "program": "our DFT code", "energy_above_hull_meV_per_atom": 41, "magnetic_order": "antiferromagnetic"}, "notes_on_the_results": {"notes": ["The remaining notes are on the crystal's structure and ground state.", "The crystal's structure is within 0.1 Å of space group Cm.", "The crystal's relaxation began in space group Amm2 with 8 atoms in the primitive cell, and didn't keep that symmetry."]}, "run_times": {"this_property": ["Our DFT code, r²SCAN+U+rVV10 single point with Bader charges (16 atoms, 90 k-points, spin-polarised): 2.0 min on 16 vCPUs (Intel Xeon)."]}}